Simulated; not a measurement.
{"formula": "Hg2GeSiAs4", "space_group": "I-4", "property": "surface energy and work function", "of": {"face": "(1 0 1)", "terminations": ["Hg, with As at 0.84 Å and Ge at 1.31 Å beneath it as cut", "As, with Hg at 0.61 Å beneath it as cut"]}, "method": {"name": "r²SCAN+rVV10 on a slab", "program": "dft", "known_error": "In our r²SCAN tests, work functions were 0.2 eV too low on average and up to 0.7 (37 faces of 16 crystals), and five elements' mean surface energies within 21% of measurement; compounds' are untested."}, "notes": ["The surface stress is rough: in our test on one face of a metal, it went from 0.8 to 1.9 N/m with the mesh and the thickness.", "The cut breaks 8.0 Hg–As (2.63 to 2.64 Å) and 2.7 Ge–As (2.44 Å) bonds per nm², for the two new faces together.", "The slab's two sides differ, so its energy and stress are their means, and any pair of numbers is in the order of the terminations.", "The slab is bare and stoichiometric. A learned potential (PET-OMat) chose its cut and starting positions, from which r²SCAN+rVV10 relaxed it, with its middle held. A reconstruction may have been missed, and no other thickness was tried.", "The values leave out spin–orbit coupling."], "caution": "Some of these results are doubtful; see the notes after them.", "values": {"mean_surface_energy_J_per_m2": 0.71, "work_function_eV": [4.92, 4.71], "mean_tensile_surface_stress_averaged_over_directions_N_per_m": 1.2, "outer_atoms_move_out_from_slab_middle_A": [{"Hg": -0.91}, {"As": -0.2}]}, "structure": {"cell": {"a": 5.916, "c": 11.156}, "sites": [["Hg", "2a", 0, 0, 0], ["Hg", "2c", 0, 0.5, 0.25], ["Ge", "2b", 0, 0, 0.5], ["Si", "2d", 0, 0.5, 0.75], ["As", "8g", 0.2171, 0.2558, 0.6277]], "relaxed_in": "r²SCAN+rVV10", "starting_structure": "a calculated one from the Open Quantum Materials Database", "slab": {"atoms": 24, "thickness_A": 15.7, "surface_cell": {"a": 5.92, "b": 6.97, "gamma": 115.1}}}, "ground_state": {"method": "r²SCAN+rVV10", "program": "dft", "energy_above_hull_meV_per_atom": 47, "magnetic_order": "none"}, "notes_on_the_results": {"notes": ["Relaxing moves Hg atoms by up to 1.0 Å, so the values are of a face that has rearranged, and may no longer end as it was cut.", "Another cut of this face gives 0.71 J/m², as the mean of its two sides.", "The remaining notes are on the crystal's structure and ground state.", "The ground state's bands, in r²SCAN+rVV10, touch or overlap only slightly, and that functional can close a real gap."]}, "run_times": {"this_property": ["The learned potential PET-OMat, first guess at the structure, which DFT may not use (8 atoms): 14 s on 4 vCPUs (AMD EPYC).", "The learned potential PET-OMat, screening and relaxations of candidate slabs, 3 runs (at most 128 atoms): from 1.7 min (1 face) to 8.3 min (14 faces) on 16 vCPUs (AMD EPYC), summing to 12 min.", "r²SCAN+rVV10 relaxation in a fixed cell, 8 runs (cell with vacuum): from 64 s (24 atoms, 42 k-points, 8 steps) to 6.6 min (48 atoms, 25 k-points, 15 steps) on 16 vCPUs (AMD EPYC), summing to 26 min.", "r²SCAN+rVV10 single point, 14 runs: from 28 s (8 atoms, 1,024 k-points) to 3.7 min (48 atoms, 50 k-points, cell with vacuum) on 16 vCPUs (AMD EPYC), summing to 21 min.", "r²SCAN+rVV10 single point with band energies, 5 runs (cell with vacuum): from 83 s (24 atoms, 64 k-points, bands at 20 k-points) to 3.6 min (48 atoms, 49 k-points, bands at 20 k-points) on 16 vCPUs (AMD EPYC), summing to 13 min.", "Together these used 19 vCPU-hours.", "These runs were for 8 cuts of its faces together."]}}